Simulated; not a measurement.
{"formula": "Mg2Pb", "space_group": "Fm-3m", "property": "the elastic constants, and the bulk, shear and Young's moduli", "method": {"name": "small strains, starting from the crystal as relaxed in r²SCAN+rVV10", "program": "our DFT code", "run_in": "r²SCAN+rVV10", "as_run": ["Our DFT code strained the relaxed crystal, in r²SCAN+rVV10."], "in_general": "The cell is strained slightly along each independent direction, its atoms are relaxed, and the elastic constants are read from the stresses, in the ground state's own method and magnetic order. The moduli are Hill's means for a dense polycrystal at 0 K. They say how a perfect crystal gives at first, and nothing of when it yields or breaks. Our DFT code, VASP or ABINIT gives the forces and stresses, and our own scripts fit the constants to them. Outside our DFT code they also relax the atoms, and they correct VASP's stress for its cutoff."}, "notes": ["Our DFT code strained the relaxed crystal, in r²SCAN+rVV10."], "structure": {"cell": {"a": 6.806}, "sites": [["Mg", "8c", 0.25, 0.25, 0.25], ["Pb", "4a", 0, 0, 0]], "relaxed_in": "r²SCAN+rVV10", "starting_structure": "a measured one from the Crystallography Open Database"}, "values": {"bulk_modulus_in_GPa": 43, "shear_modulus_in_GPa": 33, "Young's_modulus_in_GPa": 80}, "notes_on_the_results": {"notes": ["Elastic constants in GPa (atoms relaxed under strains of about 1%): C₁₁ = 81.4, C₁₂ = 24.2, C₄₄ = 37.1.", "A polycrystal, by Hill's mean: bulk modulus 43.3 GPa, shear modulus 33.4 GPa, Young's modulus 79.7 GPa, Poisson's ratio 0.19."]}, "run_times": {"this_calculation": ["Our DFT code, r²SCAN+rVV10 relaxation in a fixed cell for the elastic constants, 2 runs (3 atoms, 15×15×15 k-mesh): 28 s (2 steps) and 57 s (3 steps) on 16 vCPUs (Intel Xeon)."]}}